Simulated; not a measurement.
{"formula": "CoPd3Cu2", "space_group": "P4/mmm", "property": "Bader charges", "method": {"name": "r²SCAN, with Bader's analysis of the density", "program": "our DFT code", "known_error": "In our tests on over 100 crystals, our DFT code's and VASP's mean charges of an element differed by 0.01 e in the median, and by about 0.3 e at most, in perchlorates, where our DFT code's match a calculation with all the electrons."}, "notes": ["Sites are numbered by element in the order of the structure's list, and are given only where an element's atoms differ by 0.05 e or more.", "A Bader charge is not an oxidation state: in a salt it's usually smaller, and in an alloy it also counts how the atoms share the space.", "Our own script averages the atoms' charges, and gives any maximum of the density on a bond between two like atoms of a non-metal or metalloid to those atoms.", "Electrons between the atoms, as in an electride, count as an atom's unless the density has a maximum there.", "The remaining notes are on the crystal's structure and ground state.", "r²SCAN puts the magnetic metals Cr, Fe and Co too low in energy beside many of their compounds, so one that has been made can seem unstable, most of all where that element is among its competing phases.", "r²SCAN can give a metal moments that are too large, or that the real one lacks, and can choose the wrong order."], "caution": "The crystal's structure or ground state is in some doubt; see the notes after the results.", "values": {"mean_charges_e": {"Co": 0.48, "Pd": -0.32, "Cu": 0.23}, "charges_of_unlike_sites_e": {"Pd1": -0.26, "Pd2": -0.35}, "mean_basin_volumes_Å3": {"Co": 10.8, "Pd": 15.5, "Cu": 11.1}}, "structure": {"cell": {"a": 2.745, "c": 10.565}, "sites": [["Co", "1a", 0, 0, 0], ["Pd", "1d", 0.5, 0.5, 0.5], ["Pd", "2h", 0.5, 0.5, 0.1665], ["Cu", "2g", 0, 0, 0.3351]], "relaxed_in": "r²SCAN", "starting_structure": "a calculated one from the Alexandria database"}, "ground_state": {"method": "r²SCAN", "program": "our DFT code", "energy_above_hull_meV_per_atom": 34, "magnetic_order": "antiferromagnetic", "kind_of_order_is_decided_in_this_method": false}, "notes_on_the_results": {"notes": ["The remaining notes are on the crystal's structure and ground state.", "The magnetic order is undecided, since the lowest states are too close to rank with confidence."]}, "run_times": {"this_property": ["Our DFT code, r²SCAN single point with Bader charges (12 atoms, 648 k-points, spin-polarised): 50 s on 16 vCPUs (AMD EPYC)."]}}